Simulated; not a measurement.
{"formula": "LaO(OH)", "space_group": "P2_1/m", "property": "orbital make-up of the electronic states", "method": {"name": "r²SCAN, with Löwdin's projections of the states", "program": "our DFT code", "known_error": "In our tests on 61 crystals, our DFT code and VASP agreed within 0.05 eV on a centre and 1 point on a share nine times in ten, but another choice of orbitals often changes a share by 10 to 60% of itself, and typically moves a centre by 0.1 eV, or by 0.3 for an early metal's d and 0.7 for a metal's p."}, "notes": ["Our DFT code projects the states on free atoms' orbitals, made orthogonal by Löwdin's method, and our own script averages over energy, so counts and shares are approximate.", "A shell's centre is the mean energy of the middle 80% of its filled states, over all its element's atoms, and its marks are the means around their 10% and 90% points. Its count includes its share of the bonds, so a formally empty shell has one too.", "What a shell has below the lowest energy that is counted, as in the 2s bands of N, O and F, is left out, so its count can be short.", "Energies are from the valence-band top, and states are counted down to −12 eV. A shell may have gaps between its marks, so its centre is a mean and needn't be a level. Weight in a distant band can pull a mark far out, and the centre too.", "The shares of the highest filled and the lowest empty state are means over any states that are degenerate with them. Those within 0.3 eV can differ, since a flatter band nearby can outweigh that state.", "The d shell of La is wide enough to take in part of the neighbours' states, so its weight in the filled states can be too high.", "The f shell of La is empty in the free atom, so its count is mixed in from other states, and its weight in the filled states depends much on the projection.", "r²SCAN puts the empty f levels of La too low, so their share of the lowest empty states can be too high.", "The remaining notes are on the crystal's structure and ground state.", "The gap in r²SCAN is typically 20 to 30% too narrow, by our tests."], "caution": "Some of these results are doubtful; see the notes after them.", "structure": {"cell": {"a": 4.449, "b": 3.943, "c": 6.426, "beta": 107.35}, "sites": [["La", "2e", 0.1697, 0.25, 0.3072], ["O", "2e", 0.7403, 0.25, 0.4623], ["O", "2e", 0.7422, 0.25, 0.9399], ["H", "2e", 0.5218, 0.25, 0.9297]], "relaxed_in": "r²SCAN", "starting_structure": "a calculated one from the Materials Project"}, "values": {"filled_shells": {"La 5d": {"electrons_per_atom": 1.1, "centre_eV": -1.75, "lower_mark_eV": -3.7, "upper_mark_eV": -0.8}, "La 4f": {"electrons_per_atom": 0.2, "centre_eV": -0.97, "lower_mark_eV": -2.5, "upper_mark_eV": -0.3}, "O 2p": {"electrons_per_atom": 4.8, "centre_eV": -1.65, "lower_mark_eV": -4.7, "upper_mark_eV": -0.4}, "H 1s": {"electrons_per_atom": 0.3, "centre_eV": -5.37, "lower_mark_eV": -5.7, "upper_mark_eV": -4.8}}, "shares_within_0.3_eV_of_the_valence_band_top_percent": {"O 2p": 89, "La 4f": 4, "La 5d": 3, "the rest": 4}, "shares_within_0.3_eV_of_the_conduction_band_bottom_percent": {"La 4f": 17, "H 1s": 12, "O 2p": 6, "La 5d": 3, "the rest": 62}, "shares_of_the_highest_filled_state_percent": {"O 2p": 88, "La 4f": 4, "La 5d": 4, "the rest": 4}, "shares_of_the_lowest_empty_state_percent": {"La 4f": 13, "H 1s": 12, "O 2p": 4, "the rest": 70}}, "ground_state": {"method": "r²SCAN", "program": "our DFT code", "energy_above_hull_meV_per_atom": 0, "magnetic_order": "none"}, "notes_on_the_results": {"notes": ["The rest of the states lies in shells that aren't named, such as most elements' outer s, or in no orbital, as between the atoms. At the conduction-band bottom it is so large that the named shells are a poor description. Most metals' empty p shells aren't projected on, so their neighbours' counts and shares take in part of that weight."]}, "run_times": {"this_property": ["Our DFT code, r²SCAN single point with density of states (8 atoms, 168 k-points, 1,638-point k-mesh for the density of states): 10 s on 16 vCPUs (Intel Xeon)."]}}